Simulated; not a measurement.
{"formula": "Li2Cu2HfS4", "space_group": "C2/m", "property": "band gap", "method": {"name": "HSE06, without phonons or spin–orbit coupling, but for the values that name the coupling", "program": "dft", "known_error": "In our tests on nine compounds of Cu with an early transition metal, HSE06 was usually too wide, by 0.3 eV on average, and in two such oxides of Ag it was within 0.25."}, "notes": ["The change that spin–orbit coupling makes to the gap is from HSE06 made self-consistent with it."], "values": {"band_gap_eV": 1.21, "gap_type": "direct", "valence_top_at": "Γ", "conduction_bottom_at": "Γ", "least_direct_gap_eV": 1.21, "band_gap_with_spin_orbit_eV": 1.22, "least_direct_gap_with_spin_orbit_eV": 1.22}, "structure": {"cell": {"a": 13.732, "b": 3.645, "c": 7.035, "beta": 120.04}, "sites": [["Li", "4i", 0.1564, 0, 0.5322], ["Cu", "4i", 0.3224, 0, 0.0253], ["Hf", "2a", 0, 0, 0], ["S", "4i", 0.2182, 0, 0.2163], ["S", "4i", 0.4903, 0, 0.7364]], "relaxed_in": "r²SCAN", "starting_structure": "a calculated one, made by putting other elements into a structure from the Materials Project or the Crystallography Open Database and relaxing it with the learned potential PET-OMat"}, "ground_state": {"method": "r²SCAN", "program": "dft", "energy_above_hull_meV_per_atom": 33, "band_gap_eV": 0.53, "band_gap_with_spin_orbit_eV": 0.53, "magnetic_order": "none"}, "run_times": {"this_property": ["HSE06 single point with band energies (9 atoms, 108 k-points, bands at 3 k-points): 19 s on 16 vCPUs (Intel Xeon).", "HSE06 single point (9 atoms, 36 k-points): 6 s on 16 vCPUs (AMD EPYC).", "HSE06+SOC single point (9 atoms, 36 k-points): 30 s on 16 vCPUs (AMD EPYC).", "Together these used 15 vCPU-minutes."]}}